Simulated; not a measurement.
{"formula": "MnCoP2", "space_group": "Pmn2_1", "property": "electric field gradients and quadrupole couplings", "method": {"name": "r²SCAN", "program": "dft", "known_error": "In our tests on 74 crystals, none a known magnet or with a U, 83 quadrupole couplings lay typically 10% from the measured ones, but small ones can be far off, and in four salts with nearly degenerate d orbitals Fe's Mössbauer splittings were mostly 1.6 to 3 times too large."}, "notes": ["The gradients are for atoms at rest. Vzz is the tensor's principal value of largest size. A coupling is the size of eQVzz/h, for the isotope's tabulated quadrupole moment Q (Stone, IAEA, INDC(NDS)-0833, 2021). A site's number counts its element's sites in the structure's order.", "The gradients are those of the magnetic state, whose order, uneven filling of the orbitals or slight distortion can give a site a gradient or an asymmetry that the structure's symmetry forbids. Where it makes a site's atoms differ, the largest is given. An NQR line leaves out the hyperfine field of that order, which would split it.", "The remaining notes are on the crystal's structure and ground state.", "r²SCAN puts the magnetic metals Cr, Fe and Co too low in energy beside many of their compounds, so one that has been made can seem unstable, most of all where that element is among its competing phases.", "r²SCAN can give a metal moments that are too large, or that the real one lacks, and can choose the wrong order."], "caution": "Some of these results are doubtful; see the notes after them.", "values": {"sites": {"Mn": {"Vzz_1e21_V_per_m2": -3.79, "asymmetry": 0.3, "isotope": "55Mn", "quadrupole_coupling_size_MHz": 30.3, "highest_NQR_line_MHz": 8.92}, "Co": {"Vzz_1e21_V_per_m2": -0.71, "asymmetry": 0.26, "Vzz_axis": "at 22° to its shortest bond (to P)", "isotope": "59Co", "quadrupole_coupling_size_MHz": 7.23, "highest_NQR_line_MHz": 1.54}, "P1": {"Vzz_1e21_V_per_m2": 2.29, "asymmetry": 0.99}, "P2": {"Vzz_1e21_V_per_m2": -6.57, "asymmetry": 0.9}}}, "structure": {"cell": {"a": 3.224, "b": 5.102, "c": 5.672}, "sites": [["Mn", "2a", 0, 0.2464, 0], ["Co", "2a", 0, 0.7515, 0.1024], ["P", "2a", 0, 0.0625, 0.3789], ["P", "2a", 0, 0.5532, 0.7255]], "relaxed_in": "r²SCAN", "starting_structure": "a calculated one from the Open Quantum Materials Database"}, "ground_state": {"method": "r²SCAN", "program": "dft", "energy_above_hull_meV_per_atom": 69, "magnetic_order": "antiferromagnetic"}, "notes_on_the_results": {"notes": ["By Löwdin's projections, Co's d orbitals hold 8.00 electrons, and dxy + dx²−y² − (dxz + dyz)/2 − dz² is +0.03, with z along the axis of Vzz. These counts move charge from anions to cations, so they compare only between sites with like neighbours, and to about 0.03 electron. A positive imbalance makes Vzz more positive, but uneven p orbitals, which aren't counted, often outweigh it.", "At Mn, P1 and P2, a coarser mesh of k-points may change the gradient by up to a quarter, or by 0.04 × 10²¹ V/m² where it is small.", "Where the asymmetry is near 1, Vzz's sign and axis say little.", "The remaining notes are on the crystal's structure and ground state.", "Another structure of this formula, one from the Materials Project in space group Pmc2_1, lies 13 meV per atom below the crystal."]}, "run_times": {"this_property": ["r²SCAN single point with electric field gradients, 2 runs (16 atoms, spin-polarised): 2.1 min (504 k-points) and 4.2 min (990 k-points) on 16 vCPUs (Intel Xeon).", "r²SCAN single point (16 atoms, 512 k-points, spin-polarised): 2.4 min on 16 vCPUs (Intel Xeon).", "Together these used 2.3 vCPU-hours."]}}